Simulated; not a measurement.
{"material": "I4/mcm CuAl₂(211) on I4/mcm Ta₅Si₃(101)", "family": "joints between two conductors", "design": {"substrate": "Ta5Si3", "film": "CuAl2", "fit": 1}, "method": "One abrupt interface between two stoichiometric slabs in vacuum, at 0 K, with the film strained to the substrate. Indices are on the axes of each space group's standard setting. Each crystal was relaxed beforehand in r²SCAN+rVV10 in VASP. The learned potential PET-MAD ranked its faces and endings, and with D3 chose the arrangement, and but for magnetic metals and some other magnets set the film's thinning and inner displacements and each slab's far face, which DFT holds as they are. r²SCAN+rVV10 in our DFT code (PAW, 480 eV, dipole correction) relaxed up to 6 Å on each side of the interface, and the same atoms of each slab alone, for up to three pairs of endings. The values are those of the pair with the highest work of separation less the cost of its two cuts, which is the potential's less what the bare slabs gain in DFT.", "check_against_measurements": {"summary": "The works were compared with published values for 30 pairs. The 6 pairs of solid elements, whose values rest on estimated surface energies, were 0.27 J/m² off (root mean square), but the 24 of a metal on a carbide, nitride or boride, mostly measured as liquid drops and then raised by 28% (the median by which the solid metals' calculated surface energies exceed their liquids' measured surface tensions), were 1.3 J/m² too high on average, and their differences hardly beat predicting none (1.15 against 1.26 J/m²). The work functions of 41 faces, nearly all of elements, were 0.31 eV off, and 0.11 eV too low on average. Works between other compounds, and the distance, are unchecked. About a fifth of the library was added after this comparison: most of its magnets, ordered alloys and semimetals, every crystal of over 24 atoms, and those with Pr, Nd or a noble gas.", "properties": {"work of separation": {"bar": "missed, with an error in a change of 1.18 J/m², against a bar of 0.45 and 1.44 for predicting no change", "least_change_taken_as_resolved": "1.45 J/m²"}, "contact potential": {"bar": "missed, with an error in a change of 0.41 eV, against a bar of 0.30 and 0.82 for predicting no change", "least_change_taken_as_resolved": "0.45 eV"}}}, "warnings": ["Nothing tests how far the two crystals would react in time, or whether this interface could be grown. Other faces, endings or oxygen contents can give very different values."], "caution": "Some of these results are doubtful; see the notes after them.", "substrate": {"formula": "Ta5Si3", "space_group": "I4/mcm", "lattice_lengths_A": [9.935, 9.935, 5.081], "face": "(101)", "cells_in_the_ending": 1, "outer_planes_before_relaxing": "Ta, TaSi at 0.5 Å, Ta₂Si at 0.8 Å, Si at 1.2 Å", "on_the_relaxed_bare_face": "each element's outermost atom lies at a depth of 0.0 Å for Ta and 0.3 Å for Si", "bare_work_function_eV": 4.23}, "film": {"formula": "CuAl2", "space_group": "I4/mcm", "lattice_lengths_A": [5.99, 5.99, 4.791], "face": "(211)", "cells_in_the_ending": 1, "outer_planes_before_relaxing": "CuAl, Al₂ at 0.6 Å, CuAl at 1.1 Å, CuAl at 2.4 Å", "on_the_relaxed_bare_face": "each element's outermost atom lies at a depth of 0.0 Å for Cu and 0.4 Å for Al", "note": "The lattice lengths are the unstrained crystal's, and the bare levels the strained film's.", "bare_work_function_eV": 4.25}, "fit": "3 cells of CuAl₂(211) on 2 of Ta₅Si₃(101), with [1-31] along [010], in 110.9 Å² and 186 atoms; the film is strained by +3.0% and −2.4% in the plane and +0.2% along its normal", "values": {"work_of_separation_J_per_m2": 3.34, "shortest_distance_across_A": 2.31, "contact_potential_eV": 0.02}, "standard_errors": {"work_of_separation_J_per_m2": 0.08, "contact_potential_eV": 0.15, "shortest_distance_across_A": 0.07}, "definitions": {"work_of_separation_J_per_m2": "The energy to part the interface into two relaxed slabs, with the film still strained.", "shortest_distance_across_A": "The shortest distance between an atom of the substrate and one of the film.", "contact_potential_eV": "The film's work function less the substrate's, on the bare faces that join.", "standard_errors": "Rough allowances for tied endings, a field in a slab, charge in r²SCAN's bands or a semimetal's gap on the k-mesh. They aren't statistical, and leave out the method's own error."}, "search": ["the learned potential PET-MAD, with D3's dispersion, relaxed 96 placings of 3 pairs of endings, and has a work of separation of 3.74 J/m² for this one", "Ta₅Si₃ ends, before relaxing and in one cell of its face, in Ta, TaSi at 0.5 Å, Ta₂Si at 0.8 Å, Si at 1.2 Å", "CuAl₂ ends, before relaxing and in one cell of its face, in CuAl, Al₂ at 0.6 Å, CuAl at 1.1 Å, CuAl at 2.4 Å"], "other_endings": ["in the same DFT with Ta₅Si₃ ending in Ta, Ta at 0.7 Å, TaSi at 1.2 Å, Ta₂Si at 1.5 Å, which ranks 0.03 J/m² behind: contact potential +0.32 eV and work of separation 3.51 J/m², with a bare work function of 3.92 eV for Ta₅Si₃ and Cu–Si nearest across (its joined cell's furthest atom, of Al, moved 2.13 Å; less sure, for a rearranged joined cell)", "in the same DFT with Ta₅Si₃ ending in TaSi, Ta₂Si at 0.4 Å, Si at 0.8 Å, Ta at 1.2 Å, which ranks 0.33 J/m² behind: contact potential +0.04 eV and work of separation 3.21 J/m², with a bare work function of 4.21 eV for Ta₅Si₃ and Cu–Si nearest across (its joined cell's furthest atom, of Al, moved 2.09 Å; less sure, for a rearranged joined cell)", "another pair of endings ties with the first, in this ranking or in the potential's alone, so its values could have come first"], "bonding": "shortest distance across 2.31 Å (Cu–Si, the film's atom first); contacts within 1.17 times their covalent radii and 0.7 Å of both atoms' shortest: Cu–Si 4.5 per nm² at 2.31–2.80 Å, Al–Si 2.7 per nm² at 2.47–2.69 Å, Al–Ta 24.4 per nm² at 2.62–3.28 Å, Cu–Ta 9.0 per nm² at 2.71–3.21 Å", "structure": {"cell_A": [[-6.606, 7.42, 0.0], [-8.334, -7.42, 0.0], [0.0, 0.0, 38.4]], "symbols": "Ta Si Ta Ta Si Ta Si Ta Ta Si Ta Ta Si Ta Si Ta Ta Si Ta Ta Si Ta Si Ta Ta Si Ta Ta Si Ta Si Ta Ta Si Ta Ta Si Ta Si Ta Ta Si Ta Ta Si Ta Si Ta Ta Si Ta Ta Si Ta Si Ta Ta Si Ta Ta Si Ta Si Ta Ta Si Ta Ta Si Ta Si Ta Ta Si Ta Ta Si Ta Si Ta Ta Si Ta Ta Si Ta Si Ta Ta Si Ta Ta Si Ta Si Ta Cu Al Al Al Al Cu Cu Al Al Al Al Cu Cu Al Al Al Al Cu Cu Al Al Al Al Cu Cu Al Al Al Al Cu Cu Al Al Al Al Cu Cu Al Al Al Al Cu Cu Al Al Al Al Cu Cu Al Al Al Al Cu Cu Al Al Al Al Cu Cu Al Al Al Al Cu Cu Al Al Al Al Cu Cu Al Al Al Al Cu Cu Al Al Al Al Cu Cu Al Al Al Al Cu", "substrate_atoms": 96, "positions_from_the_learned_potential_A": [[-8.75, -3.99, 7.29], [-4.36, 0.55, 7.51], [-9.68, -1.09, 7.76], [-6.95, 0.72, 7.57], [-11.17, -3.26, 7.55], [-5.19, 3.02, 8.04], [-6.35, 5.42, 7.84], [-2.24, 1.71, 8.53], [-12.43, -1.54, 9.09], [-8.2, -5.15, 9.64], [-9.55, -2.9, 9.82], [-7.74, -0.29, 9.87], [-3.57, 3.44, 9.99], [-4.97, 1.17, 10.16], [-10.36, -0.42, 10.37], [-5.96, 4.24, 10.73], [-2.06, 1.86, 11.46], [-13.47, -0.89, 11.8], [-11.39, -2.49, 12.07], [-8.61, -1.02, 12.21], [-4.45, 2.69, 12.21], [-6.83, 1.57, 12.35], [-9.05, -3.6, 12.59], [-3.92, 0.23, 13.0], [-5.84, 4.38, 13.68], [-1.58, 0.8, 14.09], [-2.93, 3.04, 14.33], [-9.5, -1.8, 14.49], [-5.31, 1.93, 14.46], [-14.16, -0.32, 14.57], [-12.1, -1.92, 14.88], [-8.56, -4.68, 15.22], [-3.79, 0.37, 15.93], [-6.86, 5.02, 16.35], [-4.8, 3.42, 16.58], [-10.38, -2.56, 16.8], [-6.17, 1.18, 16.71], [-1.07, 0.07, 16.78], [-2.46, 2.35, 17.07], [-13.11, -1.27, 17.53], [-8.4, -4.55, 18.09], [-10.71, -0.64, 18.45], [-4.7, 1.53, 18.89], [-11.13, -3.41, 19.25], [-7.02, 0.33, 19.02], [-8.51, -1.88, 19.14], [-5.4, 4.14, 19.18], [-1.95, 1.14, 19.35], [-7.88, 3.43, 7.29], [-11.83, 0.55, 7.51], [-2.21, -1.09, 7.76], [-7.81, -6.7, 7.57], [-3.7, -3.26, 7.55], [-6.05, -4.4, 8.04], [-7.21, -2.0, 7.84], [-9.71, 1.71, 8.53], [-4.96, -1.54, 9.09], [-7.34, 2.27, 9.64], [-8.69, 4.52, 9.82], [-6.87, 7.13, 9.87], [-11.04, 3.44, 9.99], [-12.44, 1.17, 10.16], [-2.89, -0.42, 10.37], [-6.82, -3.18, 10.73], [-9.53, 1.86, 11.46], [-6.0, -0.89, 11.8], [-3.92, -2.49, 12.07], [-1.14, -1.02, 12.21], [-5.31, -4.73, 12.21], [-7.69, -5.85, 12.35], [-8.18, 3.82, 12.59], [-11.39, 0.23, 13.0], [-6.7, -3.04, 13.68], [-9.05, 0.8, 14.09], [-10.4, 3.04, 14.33], [-2.01, -1.79, 14.47], [-12.78, 1.92, 14.44], [-6.69, -0.31, 14.59], [-4.62, -1.91, 14.87], [-7.69, 2.74, 15.25], [-11.25, 0.36, 15.92], [-7.76, -2.43, 16.37], [-5.65, -4.02, 16.53], [-9.48, 4.82, 16.72], [-13.63, 1.16, 16.67], [-8.54, 0.05, 16.83], [-9.91, 2.3, 17.1], [-5.69, -1.31, 17.48], [-7.51, 2.9, 18.17], [-3.35, -0.74, 18.36], [-12.15, 1.5, 18.86], [-3.8, -3.33, 19.05], [-7.9, -6.94, 18.98], [-7.61, 5.69, 19.07], [-6.34, -3.36, 19.06], [-9.34, 1.34, 19.55], [-12.68, -1.21, 31.11], [-11.56, 2.9, 30.77], [-13.76, 0.9, 30.59], [-10.14, -1.68, 30.69], [-7.41, -3.47, 30.35], [-11.28, 0.51, 30.13], [-8.45, -5.23, 28.87], [-12.4, -1.16, 28.61], [-4.75, -3.04, 28.34], [-12.55, 1.8, 28.25], [-9.86, -0.13, 28.0], [-7.24, -3.51, 27.74], [-6.07, -1.81, 26.54], [-8.43, -5.2, 26.31], [-12.36, 0.32, 26.03], [-8.52, -2.24, 25.96], [-5.87, -4.15, 25.65], [-9.9, -0.11, 25.45], [-7.06, -5.85, 24.19], [-5.96, -1.81, 24.0], [-8.35, -3.71, 23.64], [-11.23, 1.13, 23.65], [-13.51, -0.73, 23.17], [-5.86, -4.09, 23.11], [-4.55, -2.43, 21.85], [-6.95, -5.92, 21.51], [-10.98, -0.2, 21.1], [-7.06, -2.58, 21.5], [-11.2, 2.64, 21.15], [-13.29, -0.93, 20.36], [-2.72, -1.21, 31.11], [-9.93, -4.52, 30.77], [-3.8, 0.9, 30.59], [-6.78, 5.74, 30.69], [-4.05, 3.95, 30.35], [-1.32, 0.51, 30.13], [-5.09, 2.19, 28.87], [-2.44, -1.16, 28.61], [-9.73, -3.04, 28.34], [-2.59, 1.8, 28.25], [-6.51, 7.29, 28.0], [-3.89, 3.91, 27.74], [-11.05, -1.81, 26.54], [-5.08, 2.22, 26.31], [-2.4, 0.32, 26.03], [-5.17, 5.18, 25.96], [-10.86, -4.15, 25.63], [-14.81, -0.12, 25.41], [-3.74, 1.61, 24.11], [-11.08, -1.76, 23.99], [-5.07, 3.69, 23.73], [-1.22, 1.21, 23.68], [-3.42, -0.72, 23.28], [-10.78, -4.06, 23.08], [-9.66, -2.2, 21.79], [-3.51, 1.81, 21.48], [-0.83, -0.28, 21.47], [-12.17, -2.65, 21.64], [-9.12, -4.4, 20.93], [-3.16, -0.83, 20.71], [-7.7, -1.21, 31.11], [-6.58, 2.9, 30.77], [-8.78, 0.9, 30.59], [-5.16, -1.68, 30.69], [-9.03, 3.95, 30.35], [-6.3, 0.51, 30.13], [-10.08, 2.19, 28.87], [-7.42, -1.16, 28.61], [-6.37, 4.38, 28.34], [-7.57, 1.8, 28.25], [-4.88, -0.13, 28.0], [-8.87, 3.91, 27.74], [-7.7, 5.61, 26.54], [-10.06, 2.22, 26.31], [-7.38, 0.32, 26.03], [-3.54, -2.24, 25.96], [-7.46, 3.31, 25.69], [-4.85, -0.1, 25.38], [-8.67, 1.61, 24.42], [-7.62, 5.6, 23.95], [-9.93, 3.75, 23.71], [-6.24, 1.06, 23.5], [-8.47, -0.82, 23.57], [-7.44, 3.24, 23.11], [-6.36, 4.92, 21.75], [-8.97, 1.56, 22.15], [-5.46, -0.22, 21.1], [-8.71, 4.13, 21.14], [-6.65, 2.25, 20.84], [-7.94, -0.34, 21.21]], "relaxed_positions_A": [[-8.75, -3.99, 7.29], [-4.36, 0.55, 7.51], [-9.68, -1.09, 7.76], [-6.95, 0.72, 7.57], [-11.17, -3.26, 7.55], [-5.19, 3.02, 8.04], [-6.35, 5.42, 7.84], [-2.24, 1.71, 8.53], [-12.43, -1.54, 9.09], [-8.2, -5.15, 9.64], [-9.55, -2.9, 9.82], [-7.74, -0.29, 9.87], [-3.57, 3.44, 9.99], [-4.97, 1.17, 10.16], [-10.36, -0.42, 10.37], [-5.96, 4.24, 10.73], [-2.06, 1.86, 11.46], [-13.47, -0.89, 11.8], [-11.39, -2.49, 12.07], [-8.61, -1.02, 12.21], [-4.45, 2.69, 12.21], [-6.83, 1.57, 12.35], [-9.05, -3.6, 12.59], [-3.92, 0.23, 13.0], [-5.84, 4.38, 13.68], [-1.58, 0.8, 14.09], [-2.93, 3.04, 14.33], [-9.49, -1.8, 14.5], [-5.31, 1.93, 14.47], [-14.16, -0.32, 14.59], [-12.09, -1.93, 14.89], [-8.55, -4.69, 15.25], [-3.79, 0.37, 15.93], [-6.84, 5.02, 16.35], [-4.76, 3.42, 16.6], [-10.36, -2.57, 16.84], [-6.17, 1.19, 16.72], [-1.07, 0.05, 16.82], [-2.44, 2.31, 17.11], [-13.09, -1.27, 17.55], [-8.41, -4.56, 18.16], [-10.67, -0.63, 18.44], [-4.67, 1.58, 18.88], [-11.12, -3.42, 19.26], [-7.01, 0.39, 18.97], [-8.46, -1.8, 19.2], [-5.4, 4.15, 19.26], [-1.95, 1.14, 19.48], [-7.88, 3.43, 7.29], [-11.83, 0.55, 7.51], [-2.21, -1.09, 7.76], [-7.81, -6.7, 7.57], [-3.7, -3.26, 7.55], [-6.05, -4.4, 8.04], [-7.21, -2.0, 7.84], [-9.71, 1.71, 8.53], [-4.96, -1.54, 9.09], [-7.34, 2.27, 9.64], [-8.69, 4.52, 9.82], [-6.87, 7.13, 9.87], [-11.04, 3.44, 9.99], [-12.44, 1.17, 10.16], [-2.89, -0.42, 10.37], [-6.82, -3.18, 10.73], [-9.53, 1.86, 11.46], [-6.0, -0.89, 11.8], [-3.92, -2.49, 12.07], [-1.14, -1.02, 12.21], [-5.31, -4.73, 12.21], [-7.69, -5.85, 12.35], [-8.18, 3.82, 12.59], [-11.39, 0.23, 13.0], [-6.7, -3.04, 13.68], [-9.05, 0.8, 14.09], [-10.4, 3.04, 14.33], [-2.0, -1.8, 14.48], [-12.78, 1.92, 14.46], [-6.69, -0.31, 14.59], [-4.62, -1.92, 14.86], [-7.68, 2.74, 15.27], [-11.25, 0.36, 15.94], [-7.74, -2.43, 16.35], [-5.62, -4.03, 16.56], [-9.48, 4.83, 16.76], [-13.64, 1.16, 16.72], [-8.53, 0.04, 16.82], [-9.9, 2.29, 17.15], [-5.68, -1.29, 17.44], [-7.52, 2.9, 18.23], [-3.32, -0.71, 18.39], [-12.14, 1.51, 18.87], [-3.8, -3.33, 19.12], [-7.9, -6.96, 19.01], [-7.6, 5.69, 19.13], [-6.34, -3.37, 19.07], [-9.31, 1.28, 19.62], [-12.65, -1.27, 31.2], [-11.53, 2.85, 30.85], [-13.74, 0.85, 30.67], [-10.11, -1.73, 30.77], [-7.38, -3.52, 30.44], [-11.25, 0.45, 30.22], [-8.42, -5.28, 28.95], [-12.37, -1.22, 28.7], [-4.72, -3.1, 28.43], [-12.52, 1.75, 28.33], [-9.84, -0.18, 28.08], [-7.22, -3.56, 27.82], [-6.04, -1.87, 26.63], [-8.41, -5.25, 26.4], [-12.34, 0.27, 26.12], [-8.5, -2.3, 26.04], [-5.84, -4.21, 25.72], [-9.87, -0.16, 25.52], [-7.07, -5.89, 24.26], [-5.93, -1.9, 24.1], [-8.41, -3.77, 23.77], [-11.23, 1.08, 23.71], [-13.47, -0.76, 23.22], [-5.85, -4.16, 23.17], [-4.52, -2.5, 21.96], [-6.97, -5.91, 21.52], [-11.02, -0.25, 21.13], [-7.12, -2.73, 21.59], [-11.17, 2.59, 21.21], [-13.31, -0.96, 20.39], [-2.69, -1.27, 31.2], [-9.9, -4.57, 30.85], [-3.78, 0.85, 30.67], [-6.76, 5.69, 30.77], [-4.03, 3.9, 30.44], [-1.29, 0.45, 30.22], [-5.07, 2.14, 28.95], [-2.41, -1.22, 28.7], [-9.7, -3.1, 28.43], [-2.56, 1.75, 28.33], [-6.48, 7.24, 28.08], [-3.86, 3.86, 27.82], [-11.02, -1.87, 26.63], [-5.06, 2.17, 26.4], [-2.38, 0.27, 26.12], [-5.14, 5.12, 26.04], [-10.85, -4.2, 25.68], [-14.77, -0.17, 25.51], [-3.77, 1.55, 24.16], [-11.05, -1.82, 24.06], [-5.07, 3.66, 23.79], [-1.23, 1.15, 23.78], [-3.41, -0.77, 23.35], [-10.81, -4.14, 23.09], [-9.65, -2.19, 21.83], [-3.73, 1.64, 21.55], [-0.82, -0.33, 21.57], [-12.18, -2.72, 21.66], [-9.19, -4.41, 21.05], [-3.11, -0.92, 20.81], [-7.67, -1.27, 31.2], [-6.55, 2.85, 30.85], [-8.76, 0.85, 30.67], [-5.13, -1.73, 30.77], [-9.01, 3.9, 30.44], [-6.27, 0.45, 30.22], [-10.05, 2.14, 28.95], [-7.39, -1.22, 28.7], [-6.35, 4.32, 28.43], [-7.54, 1.75, 28.33], [-4.86, -0.18, 28.08], [-8.84, 3.86, 27.82], [-7.67, 5.55, 26.63], [-10.04, 2.17, 26.4], [-7.36, 0.27, 26.12], [-3.52, -2.3, 26.04], [-7.42, 3.25, 25.75], [-4.84, -0.14, 25.45], [-8.65, 1.57, 24.49], [-7.59, 5.55, 24.04], [-9.9, 3.69, 23.79], [-6.26, 0.94, 23.49], [-8.45, -0.89, 23.61], [-7.43, 3.21, 23.16], [-6.35, 4.88, 21.78], [-8.92, 1.46, 22.21], [-5.46, -1.09, 20.19], [-8.63, 3.98, 21.12], [-6.53, 2.09, 20.93], [-7.62, -0.34, 21.32]], "largest_force_eV_per_A": 0.019}, "notes_on_the_results": {"warnings": ["The joined cell has rearranged, moving an atom of Al in CuAl₂ by 1.6 Å, and another search could end elsewhere."]}, "run_times": ["structure search with the learned potential PET-MAD and D3 (186 atoms): 462 s on 16 vCPUs (Intel Xeon).", "r²SCAN+rVV10 relaxation of a slab in our DFT code, 7 runs (90 to 186 atoms): 67 to 848 s each on 16 vCPUs (AMD EPYC, Intel Xeon).", "r²SCAN+rVV10 single point of a slab in our DFT code, 3 runs (186 atoms): 191 to 248 s each on 60 vCPUs (AMD EPYC, Intel Xeon).", "r²SCAN+rVV10 single point of a slab in our DFT code, 4 runs (90 to 96 atoms): 71 to 160 s each on 16 vCPUs (AMD EPYC, Intel Xeon)."]}